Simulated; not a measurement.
{"formula": "CuNiI4", "space_group": "C2", "property": "plasma frequency and Fermi velocity", "method": {"name": "r²SCAN+U+rVV10 (U = 3 eV on Cu and 2.4 eV on Ni)", "program": "The DFT code and BoltzTraP2 26.3.1", "known_error": "In our tests on 28 metals, its plasma frequencies missed the measured ones by 13% in the median and were mostly too high, most of all in the magnets Fe and FeSn, at 1.7 and 2.6 times the measured."}, "notes": ["BoltzTraP2 interpolated the bands from 606 irreducible k-points. The sums over the Fermi surface are at 300 K, without spin–orbit coupling. The plasma frequency is Drude's, unscreened. All electrons are taken to have one mean free path λ, which isn't calculated. Correlations that make electrons heavier are left out.", "These figures depend on the U, and this method can leave a real Mott insulator metallic.", "These are the figures of the magnetic order that is given, and can change much with that order.", "The remaining notes are on the crystal's structure and ground state.", "r²SCAN+U+rVV10 can choose the wrong magnetic order, or give one to a crystal that really has none.", "With a U, an order of the d orbitals can distort a crystal far more than it really does."], "caution": "The crystal's structure or ground state is in some doubt; see the notes after the results.", "values": {"plasma_frequency_eV": 2.07, "rms_fermi_velocity_1e5_m_per_s": 2.66, "resistivity_times_mean_free_path_1e-16_ohm_m2": 34.0, "lowest_plasma_frequency_eV": 1.88, "highest_plasma_frequency_eV": 2.17, "resistivity_times_mean_free_path_along_best_axis_1e-16_ohm_m2": 31.9, "resistivity_times_mean_free_path_along_worst_axis_1e-16_ohm_m2": 38.3, "spin_polarisation_of_current_percent": 68}, "structure": {"cell": {"a": 8.329, "b": 10.904, "c": 5.943, "beta": 133.48}, "sites": [["Cu", "2a", 0, 0, 0], ["Ni", "2b", 0, 0.264, 0.5], ["I", "4c", 0.2434, 0.8697, 0.9727], ["I", "4c", 0.2484, 0.623, 0.4931]], "relaxed_in": "r²SCAN+U+rVV10 (U = 3 eV on Cu and 2.4 eV on Ni)", "starting_structure": "a calculated one from the Alexandria database"}, "ground_state": {"method": "r²SCAN+U+rVV10", "program": "dft", "energy_above_hull_meV_per_atom": 133, "magnetic_order": "ferromagnetic"}, "notes_on_the_results": {"notes": ["The plasma frequency is 2.17 eV along b, 2.14 at 18° from c and 1.88 at 18° from the normal to the bc plane, with a root mean square of 2.07.", "The resistivity times λ is 31.9 × 10⁻¹⁶ Ω m² along b, 32.6 at 12° from c and 38.3 at 12° from the normal to the bc plane, with a harmonic mean of 34.0.", "The mean plasma frequency is 1.89 eV for the majority spin and 0.83 eV for the minority spin, which add in squares. In these sums the two spins have 0.64 and 0.12 states per eV and atom, with root-mean-square velocities of 2.65 and 2.69 × 10⁵ m/s. With one relaxation time, the current's spin polarisation is 68%, in favour of the majority spin.", "The remaining notes are on the crystal's structure and ground state.", "The crystal's relaxation began in space group I-4 with 6 atoms in the primitive cell, and didn't keep that symmetry.", "The crystal comes out as a metal with its U, which suits insulators: a U favours moments, and an order of charges or orbitals that would open a gap can be missed."]}, "run_times": {"this_property": ["r²SCAN+U+rVV10 single point with band energies, 3 runs (6 atoms, 448 k-points, spin-polarised): from 92 s (bands at 226 k-points) to 2.6 min (bands at 320 k-points) on 16 vCPUs (Intel Xeon), summing to 5.9 min.", "BoltzTraP2, band interpolation and Boltzmann transport, 2 runs (6 atoms, 8 bands): 5 s (226 irreducible k-points) and 5 s (606 irreducible k-points) on 4 vCPUs (Intel Xeon).", "Together these used 95 vCPU-minutes."]}}